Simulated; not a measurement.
{"formula": "Li4Ba3As4", "space_group": "Immm", "property": "dielectric response", "method": {"name": "r²SCAN perturbation theory, at 0 K", "program": "dft", "known_error": "In our tests against measurements, in r²SCAN, electronic permittivities of main-group and closed-shell compounds were typically 4% too high (65 crystals), and static ones under 20 were 4% off (85, mostly measured at room temperature)."}, "notes": ["The indices and the reflectance, at normal incidence, hold well below the gap and above the vibrations, and the polarisability is by Clausius and Mossotti's relation. A single permittivity is a mean over directions, and the single index and the reflectance follow from the mean electronic permittivity. The principal indices are listed lowest first, and the birefringence is their spread.", "Tensors have x along a and y in the plane of a and b, and a Born tensor is that of the atom at its site's listed position, with a row for each direction of the field. An element's sites are numbered in the structure's order.", "The listed frequencies are harmonic, at Γ and transverse, with each degenerate set given once. Stability away from Γ wasn't calculated."], "caution": "Some of these results are doubtful; see the notes after them.", "values": {"static_permittivity": 19.3, "electronic_permittivity": 8.62, "ionic_permittivity": 10.7, "refractive_index": 2.94, "principal_refractive_indices": [2.896, 2.94, 2.972], "birefringence": 0.077, "reflectance_below_the_gap": 0.242, "electronic_polarisability_Å3_per_formula_unit": 45.9, "static_permittivity_tensor": [[18.2, 0, 0], [0, 21.6, 0], [0, 0, 18.1]], "electronic_permittivity_tensor": [[8.38, 0, 0], [0, 8.84, 0], [0, 0, 8.64]], "born_charges_e": [{"site": "Li", "mean": 0.95, "tensor": [[1.01, 0, 0], [0, 0.92, -0.09], [0, -0.01, 0.92]]}, {"site": "Ba1", "mean": 2.82, "tensor": [[2.5, 0, 0], [0, 3.46, 0], [0, 0, 2.49]]}, {"site": "Ba2", "mean": 2.37, "tensor": [[2.67, 0, 0], [0, 1.84, 0], [0, 0, 2.61]]}, {"site": "As1", "mean": -2.47, "tensor": [[-2.71, 0, 0], [0, -2.29, 0], [0, 0, -2.39]]}, {"site": "As2", "mean": -3.22, "tensor": [[-3.24, 0, 0], [0, -3.11, 0], [0, 0, -3.31]]}], "infrared_active_frequencies_cm-1": [65, 70, 85, 92, 103, 112, 121, 123, 130, 215, 254, 272, 293, 387], "permittivity_that_each_adds": [0.5, 2.83, 0.07, 0.1, 0.15, 2.43, 0.76, 2.07, 0.17, 0.27, 0.49, 0.54, 0.29, 0.0], "other_optical_frequencies_cm-1": [61, 84, 98, 108, 117, 118, 123, 132, 230, 240, 251, 270, 279, 282, 283, 364], "highest_polar_longitudinal_frequency_cm-1": 387}, "structure": {"cell": {"a": 4.717, "b": 7.209, "c": 15.751}, "sites": [["Li", "8l", 0, 0.3051, 0.3216], ["Ba", "2a", 0, 0, 0], ["Ba", "4j", 0.5, 0, 0.3689], ["As", "4h", 0, 0.1724, 0.5], ["As", "4i", 0, 0, 0.2127]], "relaxed_in": "r²SCAN", "starting_structure": "a measured one from the Crystallography Open Database"}, "ground_state": {"method": "r²SCAN", "program": "dft", "energy_above_hull_meV_per_atom": 0, "magnetic_order": "none"}, "notes_on_the_results": {"notes": ["The k-mesh may be coarse for the vibrations. It wasn't refined further, since a small error in their forces would change the static permittivity by under 4%.", "The least direct gap is only 0.34 eV in r²SCAN, whose gaps are usually too narrow, so the electronic permittivity and the figures that grow with it may be too large. In our tests r²SCAN's ε∞ was 7% above measurement in GaAs, but 29% in Cu₂O, whose band edge has d states.", "Of the 10.7 that the ions add to the mean permittivity, 2.83 comes from the vibration at 70 cm⁻¹ (kinetic energy 73% As and 24% Ba), 2.43 from that at 112 cm⁻¹ (60% As and 40% Ba) and 2.07 from that at 123 cm⁻¹ (57% As and 43% Ba). The lowest vibration that adds 0.1 or more is at 65 cm⁻¹ (94% Ba), and adds 0.50. The polar vibrations' mean frequency, weighted by what each adds and taken over inverse squares, is 96 cm⁻¹.", "The lowest optical vibration's kinetic energy is 81% Ba and 17% As, and the highest one's 99% Li.", "With so narrow a gap the electronic permittivity can be far off.", "The structure's symmetry forbids piezoelectricity.", "The remaining notes are on the crystal's structure and ground state.", "In r²SCAN, a gap as narrow as this crystal's is often half the real one, or less."]}, "run_times": {"this_property": ["r²SCAN DFPT Γ-point phonons, permittivity and Born charges with their ground state (11 atoms, 135 k-points, further k-points of its own for the field's response): 80 s on 16 vCPUs (AMD EPYC)."]}}